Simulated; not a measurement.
{"formula": "CsBi4Te6", "space_group": "C2/m", "property": "relaxed structure and ground state", "method": {"name": "r²SCAN+D3", "program": "dft", "in_general": "The crystal is relaxed with density functional theory in a plane-wave PAW code, using r²SCAN+D3, with spin. That is r²SCAN, a meta-GGA functional, with the D3(BJ) correction for dispersion forces. DFT starts from a learned potential's guess (PET-MAD or PET-OMat) where that lies near the starting structure, and from the starting structure too where the guess goes far. A few collinear magnetic orders are tried wherever a moment survives, and the relaxation keeps the starting symmetry unless such an order lowers it. All this is at 0 K, for perfectly ordered crystals, without zero-point energy, spin–orbit coupling or a Hubbard U. D3 adds an attraction between pairs of atoms, whose strength goes by their elements and their numbers of neighbours. It is used with Becke–Johnson damping and without its three-body term. D4 has one, but its pair terms differ too, since they depend on charges and have other fitted numbers. In the binding between layers, chains or molecules, that difference outweighed the triples in about half of 38 crystals that we compared. For some elements the pairs' strength can change abruptly with the number of neighbours, which put steps of up to 75 meV per atom in the energies of their measured crystals as we scaled the cells. Such steps turned up with Cr, Mn, Fe, Co, Ni, Ge, Mo, Tc, Ru, Pd, In, Sn, W, Re, Tl and Pb, though seldom with some of them.", "caveats": ["Spin–orbit coupling, which is left out, may narrow or close this gap. In our tests on 266 insulators with bismuth, pooled over methods from PBE and r²SCAN to hybrids and G₀W₀, it took 0.45 eV off the gap in the median, and up to 1.7."]}, "structure": {"cell": {"a": 52.054, "b": 4.398, "c": 14.55, "beta": 101.15}, "sites": [["Cs", "4i", 0.0543, 0, 0.0119], ["Cs", "4i", 0.3128, 0, 0.9846], ["Bi", "4i", 0.015, 0, 0.2938], ["Bi", "4i", 0.0404, 0, 0.6388], ["Bi", "4i", 0.136, 0, 0.2523], ["Bi", "4i", 0.1635, 0, 0.5913], ["Bi", "4i", 0.2647, 0, 0.2435], ["Bi", "4i", 0.2873, 0, 0.5891], ["Bi", "4i", 0.3848, 0, 0.2228], ["Bi", "4i", 0.4104, 0, 0.5597], ["Te", "4i", 0.081, 0, 0.2894], ["Te", "4i", 0.1056, 0, 0.6009], ["Te", "4i", 0.1244, 0, 0.9184], ["Te", "4i", 0.2028, 0, 0.2584], ["Te", "4i", 0.2251, 0, 0.575], ["Te", "4i", 0.2393, 0, 0.8969], ["Te", "4i", 0.3242, 0, 0.2594], ["Te", "4i", 0.3459, 0, 0.5715], ["Te", "4i", 0.3773, 0, 0.8869], ["Te", "4i", 0.4418, 0, 0.2184], ["Te", "4i", 0.4663, 0, 0.5339], ["Te", "4i", 0.4921, 0, 0.8511]], "relaxed_in": "r²SCAN+D3", "starting_structure": "a measured one from the Crystallography Open Database", "before_relaxation": {"space_group": "C2/m", "cell": {"a": 51.68, "b": 4.385, "c": 14.458, "beta": 101.48}, "sites": [["Cs", "4i", 0.0544, 0, 0.0091], ["Cs", "4i", 0.313, 0, 0.984], ["Bi", "4i", 0.015, 0, 0.2875], ["Bi", "4i", 0.0395, 0, 0.636], ["Bi", "4i", 0.1362, 0, 0.2502], ["Bi", "4i", 0.1627, 0, 0.5917], ["Bi", "4i", 0.2647, 0, 0.2411], ["Bi", "4i", 0.2876, 0, 0.5888], ["Bi", "4i", 0.3856, 0, 0.2222], ["Bi", "4i", 0.4115, 0, 0.5632], ["Te", "4i", 0.0799, 0, 0.2845], ["Te", "4i", 0.1043, 0, 0.6001], ["Te", "4i", 0.1235, 0, 0.921], ["Te", "4i", 0.202, 0, 0.2563], ["Te", "4i", 0.2249, 0, 0.5766], ["Te", "4i", 0.2396, 0, 0.9015], ["Te", "4i", 0.3245, 0, 0.2572], ["Te", "4i", 0.3467, 0, 0.5726], ["Te", "4i", 0.3772, 0, 0.891], ["Te", "4i", 0.4426, 0, 0.2194], ["Te", "4i", 0.4678, 0, 0.5388], ["Te", "4i", 0.4924, 0, 0.8594]]}}, "values": {"volume_Å3_per_atom": 37.14, "density_g_per_cm3": 7.05, "formation_energy_eV_per_atom": -0.436, "band_gap_eV": 0.56, "least_direct_gap_eV": 0.59, "magnetic_order": "none"}, "measured": ["Measured at an unlisted temperature: a = 51.680 Å, b = 4.385 Å, c = 14.458 Å and β = 101.48° (Lin et al., Dalton Transactions, 2016; COD 7039715). The relaxed volume is 1.8% larger. In the measured cell, the relaxed fractional coordinates put every atom within 0.12 Å of its measured place."], "notes_on_the_results": {"notes": ["Relaxed CsBi₄Te₆: space group C2/m, 44 atoms in the primitive cell, 37.14 Å³ per atom, 7.05 g/cm³", "Neighbours: Cs1 has 10 Te at 4.01 to 4.23 Å. Cs2 has 9 Te at 3.79 to 4.12 Å. Bi1 and Bi2 have 5 Te at 3.02 to 3.54 Å and 1 Bi at 3.22 Å. Bi3 and Bi5 have 6 Te at 2.98 to 3.46 Å. Bi4, Bi6, Bi7 and Bi8 have 6 Te at 2.98 to 3.40 Å. Te1 has 4 Bi (1 at 3.02, 2 at 3.08 and 1 at 3.45 Å) and 1 Cs at 4.01 Å. Te2, Te5 and Te8 have 6 Bi at 3.04 to 3.54 Å. Te3, Te6 and Te9 have 2 Bi at 2.98 Å (95° apart) and 3 Cs at 3.79 to 4.20 Å. Te4 has 4 Bi (2 at 3.10, 1 at 3.27 and 1 at 3.46 Å) and 2 Cs at 4.11 Å. Te7 has 4 Bi (1 at 3.06, 2 at 3.07 and 1 at 3.30 Å) and 1 Cs at 3.93 Å. Te10 has 3 Bi (1 at 2.98 and 2 at 3.04 Å) and 2 Cs at 4.04 Å. Te11 has 5 Bi (1 at 3.00, 2 at 3.31 and 2 at 3.34 Å). Te12 has 2 Bi at 3.02 Å (93° apart) and 4 Cs (2 at 4.06 and 2 at 4.23 Å).", "DFT ends in this structure both from the starting structure and from a learned potential's guess.", "Formation energy: −0.436 eV per atom, from bcc Cs (space group Im-3m), rhombohedral Bi (space group R-3m) and trigonal Te (space group P3_121).", "Magnetism: no moments survive from a start with parallel spins.", "Band gap (r²SCAN+D3): 0.56 eV, indirect, from Γ to a point near k = (0.39, 0, −0.15). At their nearest, the two edges' k-points lie 0.07 Å⁻¹ apart. The least direct gap is 0.59 eV, at a point near k = (0.52, 0, −0.04). Spin–orbit coupling, which is left out, may narrow or close this gap. In our tests on 266 insulators with bismuth, pooled over methods from PBE and r²SCAN to hybrids and G₀W₀, it took 0.45 eV off the gap in the median, and up to 1.7. Here k is in the reciprocal axes of the conventional cell."]}, "run_times": {"this_calculation": ["The learned potential PET-MAD, first guess at the structure, which DFT may not use (44 atoms): 12 s on 4 vCPUs (AMD EPYC).", "r²SCAN+D3 single point, 2 runs (44 atoms, spin-polarised): 34 s (10 k-points) and 53 s (20 k-points) on 16 vCPUs (AMD EPYC).", "r²SCAN+D3 relaxation, 3 runs (44 atoms): from 52 s (20 k-points, 6 steps) to 4.0 min (40 k-points, 8 steps) on 16 vCPUs (AMD EPYC), summing to 5.8 min.", "r²SCAN+D3 single point with band energies, 4 runs (44 atoms, 40 k-points): from 49 s (bands at 19 k-points) to 83 s (bands at 20 k-points) on 16 vCPUs (AMD EPYC), summing to 4.5 min.", "s-dftd3, D3 dispersion energies at several volumes (44 atoms): 1 s on 4 vCPUs (Intel Xeon).", "Together these used 3.2 vCPU-hours."]}}